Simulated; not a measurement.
{"formula": "Li2O2", "space_group": "Cmce", "property": "band gap", "method": {"name": "HSE06, without phonons or spin–orbit coupling, but for the values that name the coupling", "program": "dft", "known_error": "In our tests on crystals other than halides to which it gave 4 to 6 eV, HSE06 missed 14 measured band gaps by 0.4 eV on average, nearly always too narrow, and 28 edges of absorption by as much, either way."}, "notes": ["HSE06's band edges were sought on its k-mesh, at points where the ground state's bands lie at or near their edges, and where its own levels pointed to a narrower gap. So a place that symmetry doesn't fix is usually taken from those bands, and is only rough.", "Coordinates of k are in the reciprocal axes of the conventional cell."], "caution": "The crystal's structure or ground state is in some doubt; see the notes after the results.", "values": {"band_gap_eV": 5.29, "gap_type": "indirect", "valence_top_at": "zone-boundary point k = (1, 0, 0)", "conduction_bottom_at": "near k = (0, 0, 0.44)", "least_direct_gap_eV": 5.82, "least_direct_gap_at": "near k = (0.87, 0.08, 0.31)", "band_gap_with_spin_orbit_eV": 5.28}, "measured": ["Measured on Li2O2 (P63/mmc): optical gap 3.0 eV (powder, 295 K, UV/Vis diffuse reflectance)."], "structure": {"cell": {"a": 5.282, "b": 5.191, "c": 4.985}, "sites": [["Li", "8e", 0.25, 0.15, 0.25], ["O", "8f", 0, 0.0969, 0.6118]], "relaxed_in": "r²SCAN", "starting_structure": "a guess, made by putting other elements into another crystal's structure, and relaxing or resizing it with learned potentials"}, "ground_state": {"method": "r²SCAN", "program": "dft", "energy_above_hull_meV_per_atom": 56, "band_gap_eV": 3.71, "magnetic_order": "none"}, "notes_on_the_results": {"notes": ["The gap with spin–orbit coupling is HSE06's, less the 0.01 eV that the coupling takes from the gap in r²SCAN on this structure.", "The remaining notes are on the crystal's structure and ground state.", "The crystal lies 56 meV per atom above another structure of this formula, one from the Materials Project in space group P6_3/mmc."]}, "run_times": {"this_property": ["HSE06 single point with band energies (8 atoms, 72 k-points, bands at 5 k-points): 6 s on 16 vCPUs (AMD EPYC).", "r²SCAN+SOC single point with band energies (8 atoms, 144 k-points, with a search for the band edges over many further k-points): 5 s on 16 vCPUs (AMD EPYC).", "Together these used 2.9 vCPU-minutes.", "Of these, the runs added for a study of the band edges with spin–orbit coupling (methods run: r²SCAN+SOC) used 80 vCPU-seconds.", "A calculation may also rest on runs that weren't added for it."]}}